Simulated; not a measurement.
{"formula": "BaMnSi3O9", "space_group": "P-6c2", "property": "electronic permittivity and Born charges", "method": {"name": "HSE06 perturbation theory, with the ions held, on the structure from r²SCAN+U (U = 1.7 eV on Mn), in its magnetic order and averaged over that order's domains", "program": "dft", "known_error": "In our tests of HSE06 on 15 magnetic insulators, beside four in which it gave no value or didn't finish, the electronic permittivity was typically 6% from the measured one, and no crystal's mean error was much over 10%, except in two compounds of Eu, whose values were 20 and 51% too high."}, "notes": ["The indices and the reflectance, at normal incidence, hold well below the gap and above the vibrations, and the polarisability is by Clausius and Mossotti's relation. A single permittivity is a mean over directions, and the single index and the reflectance follow from the mean electronic permittivity. The principal indices are listed lowest first, and the birefringence is their spread.", "Tensors have x along a and y in the plane of a and b, and a Born tensor is that of the atom at its site's listed position, with a row for each direction of the field. An element's sites are numbered in the structure's order.", "The structure's stability wasn't tested in HSE06.", "The remaining notes are on the crystal's structure and ground state.", "In our tests on oxides, the gap in r²SCAN with a U missed measured ones by 0.5 eV on average, and was about as often too wide as too narrow.", "r²SCAN+U can choose the wrong magnetic order, or give one to a crystal that really has none."], "values": {"electronic_permittivity": 3.19, "refractive_index": 1.78, "principal_refractive_indices": [1.768, 1.768, 1.817], "birefringence": 0.048, "reflectance_below_the_gap": 0.079, "electronic_polarisability_Å3_per_formula_unit": 18.2, "electronic_permittivity_tensor": [[3.13, 0, 0], [0, 3.13, 0], [0, 0, 3.3]], "born_charges_e": [{"site": "Ba", "mean": 2.77, "tensor": [[3.09, 0, 0], [0, 3.09, 0], [0, 0, 2.12]]}, {"site": "Mn", "mean": 4.14, "tensor": [[3.73, 0, 0], [0, 3.73, 0], [0, 0, 4.96]]}, {"site": "Si", "mean": 3.67, "tensor": [[2.9, -0.14, 0], [0.71, 4.08, 0], [0, 0, 4.04]]}, {"site": "O1", "mean": -1.98, "tensor": [[-1.56, 0.74, 0], [0.4, -3.03, 0], [0, 0, -1.35]]}, {"site": "O2", "mean": -2.0, "tensor": [[-1.58, -0.31, 0.82], [-0.53, -1.89, 0.65], [0.94, 0.58, -2.53]]}]}, "structure": {"cell": {"a": 6.584, "c": 9.639}, "sites": [["Ba", "2a", 0, 0, 0], ["Mn", "2c", "1/3", "2/3", 0], ["Si", "6k", 0.4529, 0.0383, 0.25], ["O", "6k", 0.4067, 0.263, 0.25], ["O", "12l", 0.1009, 0.4266, 0.1103]], "relaxed_in": "r²SCAN+U (U = 1.7 eV on Mn)", "starting_structure": "a guess, made by putting other elements into another crystal's structure, and relaxing or resizing it with learned potentials"}, "ground_state": {"method": "r²SCAN+U", "program": "dft", "energy_above_hull_meV_per_atom": 0, "magnetic_order": "antiferromagnetic"}, "run_times": {"this_property": ["HSE06 single point (56 atoms, 8 k-points, spin-polarised): 2.6 min on 16 vCPUs (Intel Xeon).", "HSE06 DFPT permittivity and Born charges with their ground state (56 atoms, 8 k-points, further k-points of its own for the field's response, spin-polarised): 15 min on 32 vCPUs (Intel Xeon).", "Together these used 8.6 vCPU-hours."]}}